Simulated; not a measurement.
{"formula": "Dy3Tl5", "space_group": "Cmcm", "property": "plasma frequency and Fermi velocity", "method": {"name": "r²SCAN", "program": "Our DFT code and BoltzTraP2 26.3.1", "known_error": "In our tests on 28 metals, its plasma frequencies missed the measured ones by 13% in the median and were mostly too high, most of all in the magnets Fe and FeSn, at 1.7 and 2.6 times the measured."}, "notes": ["BoltzTraP2 interpolated the bands from 616 irreducible k-points. The sums over the Fermi surface are at 300 K, without spin–orbit coupling. The plasma frequency is Drude's, unscreened. All electrons are taken to have one mean free path λ, which isn't calculated. Correlations that make electrons heavier are left out.", "The remaining notes are on the crystal's structure and ground state.", "Dy is calculated as trivalent, with its 4f electrons held in the core, so their moment and levels are left out. Its PAW file is pslibrary's, regenerated with an added f projector that was set by agreement with VASP.", "The ground state's values with spin–orbit coupling are our DFT code's without it, plus the changes that VASP finds in r²SCAN, since our DFT code can't add it with our PAW files that hold 4f electrons in the core."], "values": {"plasma_frequency_eV": 3.16, "rms_fermi_velocity_1e5_m_per_s": 4.71, "resistivity_times_mean_free_path_1e-16_ohm_m2": 24.7, "lowest_plasma_frequency_eV": 3.0, "highest_plasma_frequency_eV": 3.34, "resistivity_times_mean_free_path_along_best_axis_1e-16_ohm_m2": 23.0, "resistivity_times_mean_free_path_along_worst_axis_1e-16_ohm_m2": 25.9}, "structure": {"cell": {"a": 9.99, "b": 8.086, "c": 10.445}, "sites": [["Dy", "4c", 0, 0.1166, 0.25], ["Dy", "8e", 0.2951, 0, 0], ["Tl", "4c", 0, 0.5042, 0.25], ["Tl", "8f", 0, 0.1963, 0.5381], ["Tl", "8g", 0.2206, 0.7926, 0.25]], "relaxed_in": "r²SCAN", "starting_structure": "a calculated one from the Materials Project"}, "ground_state": {"method": "r²SCAN", "program": "our DFT code", "energy_above_hull_meV_per_atom": 0, "magnetic_order_without_4f_moments": "none"}, "notes_on_the_results": {"notes": ["The plasma frequency is 3.34 eV along a, 3.14 along c and 3.00 along b, with a root mean square of 3.16. On their own k-mesh, these sums have 0.46 states per eV and atom at the Fermi level.", "The resistivity times λ is 23.0 × 10⁻¹⁶ Ω m² along a, 25.3 along c and 25.9 along b, with a harmonic mean of 24.7."]}, "run_times": {"this_property": ["Our DFT code, r²SCAN single point with band energies, 7 runs (16 atoms, 108 k-points): from 13 s (bands at 42 k-points) to 58 s (bands at 616 k-points) on 16 vCPUs (AMD EPYC), summing to 3.9 min.", "BoltzTraP2, band interpolation and Boltzmann transport, 4 runs (16 atoms, 9 bands): from 2 s (42 irreducible k-points) to 5 s (616 irreducible k-points) on 4 vCPUs (Intel Xeon), summing to 12 s.", "Together these used 64 vCPU-minutes."]}}